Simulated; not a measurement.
{"formula": "Ta2O5", "space_group": "C2/c", "property": "point defect", "of": {"defect": "Pt on Ta's site"}, "method": {"name": "DD-RSH-CAM supercell at one k-point, with the atoms relaxed from where r²SCAN left them after a search in PBEsol, and corrected for its size, with r²SCAN's changes of energy in a larger supercell of 168 atoms", "program": "VASP 6.6.1, with our DFT code for the band gap and the permittivities, and pydefect 0.10.1 for the correction", "known_error": "Only four levels of V to Ni in semiconductors were checked, which were 0.5 eV from measured ones on average and up to 1.2; those tests had no larger supercell, no relaxation in the hybrid and no 4d or 5d guest. This method failed a later check on impurities of many sorts, though it would have passed without the cases in Ge. It missed 6 of 24 measured levels, and we allowed at most a fifth. With each missed one put at a band edge, it was off by 19% of the gap on average, and a guess of mid-gap by 28%. That leaves out 82 more, which it hadn't settled or hadn't been run for. Of the 17 in hosts other than Ge it missed 3, and was off by 14%, against that guess's 25%."}, "notes": ["Charges from +3 to −3 were calculated, in a supercell of 70 atoms whose images lie 9.7 Å apart. There, at one mean-value k-point, away from Γ, VASP relaxed 71 defect structures with PBEsol, and then, with r²SCAN, the best at each charge that the defect held. A relaxation stops, often at its first step in the second functional, once it is predicted to gain under 4 meV more in the first or 8 meV in the second, and that gain is counted. One that runs out of steps may have up to 50 meV left. The size correction (after Kumagai and Oba) uses a static permittivity of 20 to 47 by axis.", "Where Pt has a partly filled d or f shell, its levels are less sure, since its starting structures and spins come from semilocal functionals, and a hybrid too can misplace such a shell.", "Spin–orbit coupling is left out, though it is strong in the 5d shell of Pt, so any level or spin that involves that shell is less sure.", "The remaining notes are on the crystal's structure and ground state.", "In a wide-gap oxide of Ti, V, Nb, Ta, Mo or W, the gap in r²SCAN is typically 0 to 15% below the measured edge of absorption, by our tests."], "caution": "Some of these results are doubtful; see the notes after them.", "structure": {"cell": {"a": 12.82, "b": 4.867, "c": 5.534, "beta": 103.83}, "sites": [["Ta", "8f", 0.1403, 0.2463, 0.2653], ["O", "4e", 0, 0.1032, 0.25], ["O", "8f", 0.1103, 0.4452, 0.975], ["O", "8f", 0.2049, 0.0707, 0.6276]], "relaxed_in": "r²SCAN", "starting_structure": "a calculated one from the Open Quantum Materials Database"}, "values": {"host_band_gap_eV": 5.71, "stable_charges": [2, 1, 0, -1, -2, -3], "further_charges_may_be_stable": true, "transition_levels": [{"charges": "+2/+1", "above_valence_band_eV": 1.54, "below_conduction_band_eV": 4.17}, {"charges": "+1/0", "above_valence_band_eV": 1.76, "below_conduction_band_eV": 3.95}, {"charges": "0/-1", "above_valence_band_eV": 2.32, "below_conduction_band_eV": 3.39}, {"charges": "-1/-2", "above_valence_band_eV": 4.01, "below_conduction_band_eV": 1.7}, {"charges": "-2/-3", "above_valence_band_eV": 4.43, "below_conduction_band_eV": 1.28}], "capture_of_a_carrier": {"charge_before": 0, "captures": "electron", "zero_phonon_line_eV": 3.39, "relaxation_energy_eV": 1.47, "mean_phonon_energy_meV": 48, "huang_rhys_factor": 30.4, "classical_barrier_to_nonradiative_capture_eV": 0.62, "emission_peak_if_radiative_eV": 1.91, "emission_width_at_300_K_eV": 0.73}}, "ground_state": {"method": "r²SCAN", "program": "our DFT code", "energy_above_hull_meV_per_atom": 0, "magnetic_order": "none"}, "notes_on_the_results": {"notes": ["VASP then relaxed the perfect cell and eight of the defect's structures in DD-RSH-CAM, on the same lattice. The perfect cell's atoms moved by up to 0.07 Å, which gained 0.40 eV, and the defect's structures were given the same moves beforehand. The valence-band top is the perfect cell's highest level, moved by r²SCAN's step from its k-point to the true top. The gap of 5.71 eV is DD-RSH-CAM's by our DFT code on r²SCAN's structure, plus the 0.03 eV by which relaxing widened it at the cell's k-point. These values leave out spin–orbit coupling, which narrows the ground state's gap by 0.04 eV. DD-RSH-CAM's share of exact exchange falls from 100% at short range to 20% at long range, which is the inverse of the crystal's electronic permittivity, and is half way between at 0.3 Å. Where a band edge is made of d levels whose shell isn't full, DD-RSH-CAM's gap can be far too wide: by 1 to 3 eV in the monoxides from MnO to NiO (Liu et al., 2020, J. Phys.: Condens. Matter 32, 015502). In our tests it is 0.7 eV too wide in TiO₂, whose shell is empty, and in LiCoO₂, whose cobalt has no moment, it is 6.5 eV where HSE06 gives 4.2.", "A charge of +3 isn't counted, since its last carriers may belong to the host, and stay near the defect only in so small a cell. But it may be a real state of the defect.", "With r²SCAN, VASP also relaxed the states that are stable or nearly so in a larger supercell, of 168 atoms whose images lie 12.8 Å apart, and corrected them likewise. That changed their energies by +0.05 eV at +3, +0.11 eV at +2, +0.04 eV at +1, +0.02 eV at 0, +0.04 eV at −1, +0.10 eV at −2 and +0.24 eV at −3. DD-RSH-CAM wasn't run in that cell, and its energies at those charges are given the same changes. A still larger cell might move a level by up to as much again, either way.", "As the Fermi level rises through the gap, the defect's charge seems to go from +3 to +2, then +1, then 0, then −1, then −2, then −3. (+3/+2) isn't settled, and came out 1.32 eV above the valence-band top and 4.39 eV below the conduction-band bottom. (+2/+1) lies 1.54 eV above the valence-band top and 4.17 eV below the conduction-band bottom. (+1/0) lies 1.76 eV above the valence-band top and 3.95 eV below the conduction-band bottom. (0/−1) lies 2.32 eV above the valence-band top and 3.39 eV below the conduction-band bottom. (−1/−2) lies 4.01 eV above the valence-band top and 1.70 eV below the conduction-band bottom. (−2/−3) lies 4.43 eV above the valence-band top and 1.28 eV below the conduction-band bottom.", "Counting from the valence-band top, the study from r²SCAN's energies, in HSE06's gap of 4.7 eV, has (+2/+1) at 0.89 eV; (+1/0) at 1.15 eV; (0/−1) at 1.54 eV; (−1/−2) at 3.69 eV; (−2/−3) at 3.99 eV. That puts (+2/+1) 3.80 eV, (+1/0) 3.54 eV, (0/−1) 3.15 eV, (−1/−2) 1.00 eV and (−2/−3) 0.71 eV below HSE06's conduction-band bottom.", "At a charge of −1, it has 6 O at 1.93 to 2.05 Å, where Ta had 6 O at 1.82 to 2.15 Å. At a charge of −2, with one unpaired electron and 69% of the atoms' spin on one Pt, it has 6 O at 1.96 to 2.27 Å, where Ta had 6 O at 1.82 to 2.15 Å. At a charge of 0, with one unpaired electron and 84% of the atoms' spin on one O, it has 6 O at 1.93 to 2.05 Å, where Ta had 6 O at 1.82 to 2.15 Å. At a charge of −3, it has 4 O at 1.98 to 2.05 Å, where Ta had 6 O at 1.82 to 2.15 Å (of which 2 O are now 2.51 to 2.60 Å away), and lies 0.3 Å off the site. At a charge of +1, with two unpaired electrons and 81% of the atoms' spin on two O, it has 6 O at 1.91 to 2.01 Å, where Ta had 6 O at 1.82 to 2.15 Å.", "The defect's own relaxation in DD-RSH-CAM gained 1.45 eV at +3, 0.92 eV at +2, 0.85 eV at +1, 0.24 eV at 0, 0.02 eV at −1, 0.05 eV at −2 and 0.07 eV at −3.", "At a charge of 0 the defect can capture an electron from the conduction-band bottom, which frees 3.39 eV. The atoms then move, by 3.7 amu^½ Å in mass-weighted distance, and give 1.47 eV to phonons, so the emission peaks at 1.91 eV. Of that relaxation, 0.36 eV is the correction for the cell's size, mostly for the ions' polarisation beyond it. The motion and its forces are only those within the cell. By the forces that set off that motion, the phonons' mean energy is 48 meV, and so the Huang–Rhys factor is 30. That makes the band 0.63 eV wide at half its height in the cold, and 0.73 eV at 300 K. The two states' parabolas cross 0.62 eV up, which is the classical barrier to capture without light. Any error in DD-RSH-CAM's gap passes into these energies. Stiff modes rule the phonons' mean energy, so the Huang–Rhys factor is a lower bound. This isn't the light of a transition within Pt's own d or f shells, which wasn't calculated. This hybrid's light wasn't checked against measurement.", "No charge more positive than +3 was calculated, though it may reach one, so a level may be missing. Each charge's spin was chosen at a k-point that splits degenerate levels, and in PBEsol unless another came close there, so a higher one may be the true one. Only the nearest neighbours are listed, so longer bonds may be left out.", "The charge +1 is stable by only 0.11 eV, which is within this method's error, so it may not be stable at all.", "The functionals r²SCAN, HSE06 and DD-RSH-CAM agree that this defect can turn positive (a donor level) or negative (an acceptor level), but not on its charges: in r²SCAN and DD-RSH-CAM it is stable at a charge of +2, +1, 0, −1, −2 and −3; in HSE06 at +2, 0, −1, −2 and −3. A level counts here however deep it is, and needn't dope the crystal. Further charges may be stable in HSE06 and DD-RSH-CAM. Of the levels that can be compared, (0/−1) differs most: r²SCAN, HSE06 and DD-RSH-CAM put it 33%, 30% and 41% of the way up their gaps, and differ by 11% of the gap. These results aren't independent: each hybrid starts from r²SCAN's structures and spins and tries no other charge, and r²SCAN takes HSE06's band edges.", "Across a series of dopants on Ta's site in this crystal, r²SCAN, HSE06 and DD-RSH-CAM mostly agree on the trend of the levels that all three give as values. Among 12 dopants, 37 pairs of those levels have the same charges and lie at least 5% of the gap apart in some functional, and all three put 31 of these pairs in the same order. That leaves out any level that one of them doesn't settle, on which they may agree less. On whether a dopant can turn positive, negative, both or neither anywhere in the gap, they agree for 11 of the 12 whose stable charges all three give."]}, "run_times": {"this_property": ["Our DFT code, r²SCAN DFPT permittivity and Born charges with their ground state (14 atoms, 60 k-points, further k-points of its own for the field's response): 9 s on 16 vCPUs (Intel Xeon).", "Our DFT code, RPA@r²SCAN dielectric matrix at one q-point with its ground state (14 atoms, 6 k-points, 699 empty bands, 150 eV screening cutoff): 12 s on 16 vCPUs (AMD EPYC).", "Our DFT code, DD-RSH-CAM single point (14 atoms, 36 k-points): 28 s on 16 vCPUs (AMD EPYC).", "Our DFT code, DD-RSH-CAM's screened stand-in single point with band energies (14 atoms, 36 k-points, bands at 7 k-points): 66 s on 16 vCPUs (AMD EPYC).", "Our DFT code, r²SCAN single point (14 atoms, 60 k-points): 4 s on 4 vCPUs (AMD EPYC).", "Our DFT code, HSE06 single point with band energies (14 atoms, 36 k-points, bands at 7 k-points): 61 s on 16 vCPUs (AMD EPYC).", "Our DFT code, r²SCAN single point with band energies (14 atoms, 120 k-points, bands at 4 k-points): 8 s on 4 vCPUs (AMD EPYC).", "Our DFT code, r²SCAN DFPT Γ-point phonons, permittivity and Born charges with their ground state (14 atoms, 60 k-points, further k-points of its own for the field's response): 23 s on 16 vCPUs (AMD EPYC).", "pydefect, finite-size charge corrections, 98 runs: 1 to 5 s each on 4 vCPUs, summing to 3.8 min.", "Its runs, timed or not, include those on the perfect crystal, and the semilocal search for the defect's structures."]}}